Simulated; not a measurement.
{"formula": "CsMn2V2O7Cl", "space_group": "Pma2", "property": "Bader charges", "method": {"name": "r²SCAN+U (U = 1.7 eV on Mn and 1 eV on V), with Bader's analysis of the density", "program": "our DFT code", "known_error": "In our tests on over 100 crystals, our DFT code's and VASP's mean charges of an element differed by 0.01 e in the median, and by about 0.3 e at most, in perchlorates, where our DFT code's match a calculation with all the electrons."}, "notes": ["Sites are numbered by element in the order of the structure's list, and are given only where an element's atoms differ by 0.05 e or more.", "A Bader charge is not an oxidation state: in a salt it's usually smaller, and in an alloy it also counts how the atoms share the space.", "Our own script averages the atoms' charges, and gives any maximum of the density on a bond between two like atoms of a non-metal or metalloid to those atoms.", "The remaining notes are on the crystal's structure and ground state.", "In our tests on oxides of divalent Mn or Ni, the gap in r²SCAN with a U was mostly too narrow, by up to 1.8 eV.", "r²SCAN+U can choose the wrong magnetic order, or give one to a crystal that really has none."], "values": {"mean_charges_e": {"Cs": 0.91, "Mn": 1.58, "V": 2.27, "O": -1.12, "Cl": -0.77}, "charges_of_unlike_sites_e": {"O1": -1.15, "O2": -1.17, "O3": -1.09, "O4": -1.09}, "mean_basin_volumes_Å3": {"Cs": 38.0, "Mn": 10.6, "V": 7.7, "O": 16.8, "Cl": 27.4}}, "structure": {"cell": {"a": 14.924, "b": 5.546, "c": 5.311}, "sites": [["Cs", "2c", 0.25, 0.0393, 0], ["Mn", "2a", 0, 0, 0.4132], ["Mn", "2b", 0, 0.5, 0.0308], ["V", "4d", 0.1366, 0.5178, 0.5061], ["O", "2c", 0.25, 0.4246, 0.4539], ["O", "4d", 0.0688, 0.3259, 0.3379], ["O", "4d", 0.1139, 0.5027, 0.815], ["O", "4d", 0.1203, 0.8006, 0.4036], ["Cl", "2a", 0, 0, 0.8958]], "relaxed_in": "r²SCAN+U (U = 1.7 eV on Mn and 1 eV on V)", "starting_structure": "a calculated one from the Materials Project"}, "ground_state": {"method": "r²SCAN+U", "program": "our DFT code", "energy_above_hull_meV_per_atom": 3, "magnetic_order": "antiferromagnetic"}, "run_times": {"this_property": ["Our DFT code, r²SCAN+U single point with Bader charges (52 atoms, 48 k-points, spin-polarised): 3.0 min on 16 vCPUs (AMD EPYC)."]}}